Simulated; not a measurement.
{"formula": "RbIO4", "space_group": "I4_1/a", "property": "self-trapping of a carrier as a small polaron", "of": {"carrier": "electron"}, "method": {"name": "r²SCAN supercell at one k-point, searched from several distortions in PBEsol, with the carrier's self-interaction avoided by taking its energy from an orbital of the distorted, neutral cell and its forces from a run with a twentieth of it, and corrected for the cell's size", "program": "VASP 6.6.1, with our DFT code for the permittivities, and pydefect 0.10.1 for the correction", "known_error": "In 34 cases in oxides and halides, of which only three were free holes, it agreed with measurement on whether a carrier traps itself."}, "notes": ["The supercell has 60 atoms, and its images lie 11.4 Å apart. In that cell, at one mean-value k-point, away from Γ, VASP relaxed one starting distortion with PBEsol, and then with r²SCAN the lowest that stayed localised. In r²SCAN, at that k-point, the undistorted cell's lowest empty orbital is 75% on O, 18% on I and 7% on Rb, counting only what lies within spheres about the atoms, which would miss much of it if it is s-like. The electron's level is the energy of the lowest empty orbital of the distorted, neutral cell.", "The values leave out spin–orbit coupling.", "The remaining notes are on the crystal's structure and ground state.", "The gap in r²SCAN is typically 20 to 30% too narrow, by our tests."], "caution": "Some of these results are doubtful; see the notes after them.", "structure": {"origin_choice": 2, "cell": {"a": 5.954, "c": 12.894}, "sites": [["Rb", "4a", 0, 0.25, 0.125], ["I", "4b", 0, 0.25, 0.625], ["O", "16f", 0.1263, 0.0386, 0.7027]], "relaxed_in": "r²SCAN", "starting_structure": "a measured one from the Crystallography Open Database"}, "values": {"trapping_energy_eV": null}, "ground_state": {"method": "r²SCAN", "program": "our DFT code", "energy_above_hull_meV_per_atom": 93, "magnetic_order": "none"}, "notes_on_the_results": {"notes": ["The numbers below aren't settled, and the electron may not be trapped at all, since it is spread over many atoms, and bound only by the correction for the cell's size.", "The electron traps itself, and gains 0.32 eV over a free one at the conduction-band bottom. Its level lies 1.34 eV below that edge, and the distortion costs 1.02 eV of that. But little of this electron lies on any one atom. Beside defects, such electrons came out up to 1 eV deeper than in HSE06, so it may really be free.", "20% of its orbital is on one O, with 56% in all on three more O and 17% on one I nearby. The first O's bond to I, of 1.77 Å, lengthens by 0.09 Å, and its 2 bonds to Rb, of 2.91 to 2.99 Å, shorten by between 0.08 and 0.12 Å.", "These energies already include pydefect's correction for the cell's small size, mostly for the ions' polarisation beyond it. It lowers the electron's energy by 0.37 eV and deepens its level by 0.76 eV, but those parts depend on the supercell, and only the totals belong to the crystal. The correction uses a high-frequency permittivity of 2.5 to 2.6 by axis, and a static permittivity of 4.9 to 5.6 by axis.", "Hopping barrier: not settled, since at a hop's midpoint the carrier spreads too far for this cell to show whether it is still bound."]}, "run_times": {"this_property": ["Our DFT code, r²SCAN single point (12 atoms, 36 k-points): 10 s on 4 vCPUs (Intel Xeon).", "Our DFT code, r²SCAN DFPT Γ-point phonons, permittivity and Born charges with their ground state (12 atoms, 36 k-points, further k-points of its own for the field's response): 31 s on 16 vCPUs (Intel Xeon).", "pydefect, finite-size charge corrections, 4 runs: 2 to 3 s each on 4 vCPUs (Intel Xeon), summing to 9 s."]}}